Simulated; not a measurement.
{"formula": "VCo2Pt8", "space_group": "C2/m", "property": "Bader charges", "method": {"name": "r²SCAN, with Bader's analysis of the density", "program": "our DFT code", "known_error": "In our tests on over 100 crystals, our DFT code's and VASP's mean charges of an element differed by 0.01 e in the median, and by about 0.3 e at most, in perchlorates, where our DFT code's match a calculation with all the electrons."}, "notes": ["Sites are numbered by element in the order of the structure's list, and are given only where an element's atoms differ by 0.05 e or more.", "A Bader charge is not an oxidation state: in a salt it's usually smaller, and in an alloy it also counts how the atoms share the space.", "Our own script averages the atoms' charges, and gives any maximum of the density on a bond between two like atoms of a non-metal or metalloid to those atoms.", "Electrons between the atoms, as in an electride, count as an atom's unless the density has a maximum there.", "The values leave out spin–orbit coupling.", "The remaining notes are on the crystal's structure and ground state.", "r²SCAN puts the magnetic metals Cr, Fe and Co too low in energy beside many of their compounds, so one that has been made can seem unstable, most of all where that element is among its competing phases.", "r²SCAN can give a metal moments that are too large, or that the real one lacks, and can choose the wrong order."], "values": {"mean_charges_e": {"V": 1.43, "Co": 0.64, "Pt": -0.34}, "charges_of_unlike_sites_e": {"Pt1": -0.36, "Pt2": -0.3, "Pt3": -0.39, "Pt4": -0.32}, "mean_basin_volumes_Å3": {"V": 8.9, "Co": 10.1, "Pt": 16.2}}, "structure": {"cell": {"a": 13.937, "b": 3.876, "c": 6.123, "beta": 105.89}, "sites": [["V", "2a", 0, 0, 0], ["Co", "4i", 0.2751, 0, 0.372], ["Pt", "4i", 0.0972, 0, 0.4506], ["Pt", "4i", 0.1823, 0, 0.9165], ["Pt", "4i", 0.363, 0, 0.8145], ["Pt", "4i", 0.4528, 0, 0.2713]], "relaxed_in": "r²SCAN", "starting_structure": "a calculated one from the Alexandria database"}, "ground_state": {"method": "r²SCAN", "program": "our DFT code", "energy_above_hull_meV_per_atom": 45, "magnetic_order": "ferrimagnetic"}, "run_times": {"this_property": ["Our DFT code, r²SCAN single point with Bader charges (11 atoms, 600 k-points, spin-polarised): 85 s on 16 vCPUs (AMD EPYC)."]}}